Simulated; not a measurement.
{"formula": "Sr2Pd4Bi3As", "space_group": "P-4m2", "property": "orbital make-up of the electronic states", "method": {"name": "r²SCAN, with Löwdin's projections of the states", "program": "our DFT code", "known_error": "In our tests on 61 crystals, our DFT code and VASP agreed within 0.05 eV on a centre and 1 point on a share nine times in ten, but another choice of orbitals often changes a share by 10 to 60% of itself, and typically moves a centre by 0.1 eV, or by 0.3 for an early metal's d and 0.7 for a metal's p."}, "notes": ["Our DFT code projects the states on free atoms' orbitals, made orthogonal by Löwdin's method, and our own script averages over energy, so counts and shares are approximate.", "A shell's centre is the mean energy of the middle 80% of its filled states, over all its element's atoms, and its marks are the means around their 10% and 90% points. Its count includes its share of the bonds, so a formally empty shell has one too.", "Energies are from the Fermi level, and states are counted down to −12 eV, or −17 for Bi 6s, Bi 6p, As 4s and As 4p. A shell may have gaps between its marks, so its centre is a mean and needn't be a level. Weight in a distant band can pull a mark far out, and the centre too.", "Densities of states are of both spins, and are converged to about 5%, except beside narrow peaks and in dips. Those at the Fermi level are averaged over about 0.1 eV, so beside a steep edge they take in its tail.", "The rest of the states lies in shells that aren't named, such as most elements' outer s, or in no orbital, as between the atoms. Most metals' empty p shells aren't projected on, so their neighbours' counts and shares take in part of that weight.", "The empty d shell of Sr is projected on for the shares, and not for the counts.", "The d shell of Sr is wide enough to take in part of the neighbours' states, so its weight at the Fermi level can be too high.", "These states are calculated without spin–orbit coupling, which would split Bi 6p."], "values": {"filled_shells": {"Pd 4d": {"electrons_per_atom": 9.4, "centre_eV": -3.05, "lower_mark_eV": -4.4, "upper_mark_eV": -1.6}, "Bi 6s": {"electrons_per_atom": 1.8, "centre_eV": -11.3, "lower_mark_eV": -12.0, "upper_mark_eV": -6.0}, "Bi 6p": {"electrons_per_atom": 3.6, "centre_eV": -3.02, "lower_mark_eV": -5.0, "upper_mark_eV": -0.5}, "As 4s": {"electrons_per_atom": 1.8, "centre_eV": -10.77, "lower_mark_eV": -12.2, "upper_mark_eV": -4.7}, "As 4p": {"electrons_per_atom": 3.8, "centre_eV": -3.11, "lower_mark_eV": -5.3, "upper_mark_eV": -0.7}}, "states_at_the_fermi_level_per_eV_per_atom": 0.46, "mean_states_per_eV_per_atom_in_ranges_from_the_fermi_level": {"−1.5 to 0 eV": 0.59, "−0.3 to 0 eV": 0.52, "0 to 0.3 eV": 0.39, "0 to 1.5 eV": 0.35}, "shares_at_the_fermi_level_percent": {"Bi 6p": 37, "Pd 4d": 27, "Sr 4d": 16, "As 4p": 9, "Bi 6s": 2, "As 4s": 2, "the rest": 7}, "states_at_the_fermi_level_per_eV_per_atom_of_its_element": {"Sr 4d": 0.37, "Pd 4d": 0.31, "Bi 6s": 0.032, "Bi 6p": 0.58, "As 4s": 0.092, "As 4p": 0.41}}, "structure": {"cell": {"a": 4.775, "c": 10.641}, "sites": [["Sr", "2g", 0, 0.5, 0.2503], ["Pd", "1a", 0, 0, 0], ["Pd", "1b", 0.5, 0.5, 0], ["Pd", "2g", 0, 0.5, 0.6147], ["Bi", "1c", 0.5, 0.5, 0.5], ["Bi", "2g", 0, 0.5, 0.8699], ["As", "1d", 0, 0, 0.5]], "relaxed_in": "r²SCAN", "starting_structure": "a calculated one from the Alexandria database"}, "ground_state": {"method": "r²SCAN", "program": "our DFT code", "energy_above_hull_meV_per_atom": 56, "magnetic_order": "none"}, "repeats": [{"of": "the analysis of the shells", "report": ["Our own script projected VASP's r²SCAN states of our DFT code's structure on free atoms' orbitals, made orthogonal by Löwdin's method, so counts and shares are approximate.", "Filled states per atom, of the shells that this analysis covers, with their centre, and in brackets their mean energies around the 10% and the 90% mark: Pd 4d, 9.4 electrons at −3.05 eV (−4.42 to −1.57); Bi 6s, 1.7 electrons at −11.31 eV (−12.05 to −5.90); Bi 6p, 3.6 electrons at −3.03 eV (−4.95 to −0.48); As 4s, 1.8 electrons at −10.83 eV (−12.22 to −4.97); As 4p, 3.8 electrons at −3.12 eV (−5.29 to −0.72).", "Energies are from the Fermi level, and states are counted down to −12 eV, or −17 for Bi 6s, Bi 6p, As 4s and As 4p. A shell may have gaps between its marks, and a little weight in a distant band can pull either one far out."]}, {"of": "the analysis of the Fermi level", "report": ["Our own script projected VASP's r²SCAN states of our DFT code's structure on free atoms' orbitals, made orthogonal by Löwdin's method, so counts and shares are approximate.", "States at the Fermi level, per eV and per atom of each element: Sr 4d 0.375, Pd 4d 0.312, Bi 6s 0.032, Bi 6p 0.575, As 4s 0.087 and As 4p 0.412. So the states there are 16% Sr 4d, 27% Pd 4d, 2% Bi 6s, 37% Bi 6p, 2% As 4s, 9% As 4p and 7% in other orbitals. The d shell of Sr is wide enough to take in part of its neighbours' states, so its share can be too high.", "All the states, of both spins, per eV and atom: 0.465 at the Fermi level. Below it they average 0.517 over 0.3 eV and 0.588 over 1.5 eV, and above it 0.392 and 0.354.", "Within 1.5 eV of the Fermi level, and averaged over about 0.1 eV, that density is highest (0.74) at −1.00 eV. It is lowest (0.26) at the upper end of that range."]}], "notes_on_the_results": {"notes": ["Within 1.5 eV of the Fermi level the density of states, per eV and atom and averaged over about 0.1 eV, is highest (0.73) at −1.00 eV. Within 1.5 eV of the Fermi level it is lowest (0.26) at the upper end of that range."]}, "run_times": {"this_property": ["Our DFT code, r²SCAN single point with density of states, 2 runs (10 atoms, 256 k-points, 1,372-point k-mesh for the density of states): 45 to 53 s each on 16 vCPUs (AMD EPYC).", "Of these, the runs added for the analysis of the shells (methods run: r²SCAN) used 12 vCPU-minutes.", "Of these, the runs added for the analysis of the Fermi level (methods run: r²SCAN) used 14 vCPU-minutes.", "A calculation may also rest on runs that weren't added for it."]}}